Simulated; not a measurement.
{"formula": "Cu2IBr", "space_group": "I-42d", "property": "electric field gradients and quadrupole couplings", "method": {"name": "r²SCAN+rVV10", "program": "dft", "known_error": "In our tests on 74 crystals, 83 quadrupole couplings of various elements lay typically 10% from the measured ones, and within 25% four times in five, though small ones can be far off."}, "notes": ["The gradients are for atoms at rest. Vzz is the tensor's principal value of largest size. A coupling is the size of eQVzz/h, for the isotope's tabulated quadrupole moment Q (Stone, IAEA, INDC(NDS)-0833, 2021).", "Spin–orbit coupling is left out, which can move the gradients at and beside I. In our tests it moved some heavy elements' by next to nothing, and Bi's in Bi₂Se₃ by over half.", "The remaining notes are on the crystal's structure and ground state.", "r²SCAN binds monovalent Cu in halides too weakly against divalent Cu and the metal, by 0.3 to 0.5 eV for each Cu atom in our tests against measurement. So it makes the real CuCl, CuBr and CuI unstable, and halides with less Cu too stable.", "r²SCAN+rVV10 puts Cu's and Ag's filled d levels too high, so such a compound's gap is typically 1 to 2 eV too narrow, and can close."], "caution": "Some of these results are doubtful; see the notes after them.", "structure": {"cell": {"a": 5.783, "c": 11.678}, "sites": [["Cu", "8d", 0.2667, 0.25, 0.125], ["I", "4a", 0, 0, 0], ["Br", "4b", 0, 0, 0.5]], "relaxed_in": "r²SCAN+rVV10", "starting_structure": "a calculated one from the Alexandria database"}, "values": {"sites": {"Cu": {"Vzz_1e21_V_per_m2": -0.181, "asymmetry": 0.83, "Vzz_axis": "at 35° to its shortest bond (to Br)", "isotope": "63Cu", "quadrupole_coupling_size_MHz": 0.961, "highest_NQR_line_MHz": 0.533}, "I": {"Vzz_1e21_V_per_m2": -2.25, "asymmetry": 0.0, "isotope": "127I", "quadrupole_coupling_size_MHz": 37.4, "highest_NQR_line_MHz": 11.2}, "Br": {"Vzz_1e21_V_per_m2": 2.3, "asymmetry": 0.0, "isotope": "79Br", "quadrupole_coupling_size_MHz": 17.2, "highest_NQR_line_MHz": 8.6}}}, "ground_state": {"method": "r²SCAN+rVV10", "program": "dft", "energy_above_hull_meV_per_atom": 44, "magnetic_order": "none"}, "notes_on_the_results": {"notes": ["By Löwdin's projections, Cu's d orbitals hold 9.92 electrons, and dxy + dx²−y² − (dxz + dyz)/2 − dz² is 0.00, with z along the axis of Vzz. These counts move charge from anions to cations, so they compare only between sites with like neighbours, and to about 0.03 electron. A positive imbalance makes Vzz more positive, but uneven p orbitals, which aren't counted, often outweigh it.", "Where the asymmetry is near 1, Vzz's sign and axis say little."]}, "run_times": {"this_property": ["r²SCAN+rVV10 single point with electric field gradients (8 atoms, 200 k-points): 32 s on 4 vCPUs (Intel Xeon).", "r²SCAN+rVV10 single point (8 atoms, 200 k-points): 39 s on 4 vCPUs (Intel Xeon).", "Together these used 4.7 vCPU-minutes."]}}